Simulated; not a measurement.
{"formula": "MgFePt6", "space_group": "P4/mmm", "property": "magnetocrystalline anisotropy and orbital moments", "method": {"name": "r²SCAN with spin–orbit coupling, in the projected form, by second variation, summed by tetrahedra", "program": "dft", "known_error": "On 20 ferromagnetic metals in our tests, given their measured structures and orders, it had the measured easy direction for 16 and the anisotropy constant within a factor of two for 10, but another order can reverse its sign. r²SCAN has no unique form for spins that can tilt. On 60 random magnets with small cells, in the DFT code but with smearing, older PAW data and coarser k-meshes, the spin–orbit part in its multicollinear form, which we trust less, differed from the projected form's by a median of 21%, and had the other sign for 6. In the projected form, second variation came within 10% of self-consistent runs for 56 of the 58 of those that had both."}, "notes": ["The anisotropy field is 2K/M, the magnetic hardness is √(K/μ₀M²), and the bound on the energy product is for a coercivity as large as that field.", "With so heavy an element, second variation can be a third off a self-consistent result.", "The anisotropy is for 0 K, and includes the dipolar energy. We haven't tested the orbital moments against measurements.", "An element's sites are numbered as they come in the structure.", "The remaining notes are on the crystal's structure and ground state.", "r²SCAN can give a metal moments that are too large, or that the real one lacks, and can choose the wrong order."], "values": {"anisotropy_constant_MJ_per_m3": 0.89, "anisotropy_energy_meV_per_magnetic_atom": 0.66, "easy_axis": "c", "direction_is_clear_of_the_k_point_error": true, "anisotropy_field_T": 4.8, "magnetic_hardness_parameter": 2.26, "bound_on_the_energy_product_kJ_per_m3": 43, "spin_magnetisation_T": 0.47, "orbital_moments_μB": {"spins along c": {"Fe": 0.058, "Pt1": 0.028, "Pt2": 0.061, "Pt3": 0.043}, "spins along a": {"Fe": 0.048, "Pt1": 0.033, "Pt2": 0.035, "Pt3": 0.05}}}, "structure": {"cell": {"a": 3.91, "c": 7.801}, "sites": [["Mg", "1a", 0, 0, 0], ["Fe", "1b", 0, 0, 0.5], ["Pt", "1c", 0.5, 0.5, 0], ["Pt", "1d", 0.5, 0.5, 0.5], ["Pt", "4i", 0, 0.5, 0.2563]], "relaxed_in": "r²SCAN", "starting_structure": "a calculated one from the Open Quantum Materials Database"}, "ground_state": {"method": "r²SCAN", "program": "dft", "energy_above_hull_meV_per_atom": 0, "magnetic_order": "ferromagnetic"}, "notes_on_the_results": {"notes": ["Spin–orbit coupling is added to the collinear state by second variation. In r²SCAN the spin moments within atomic spheres are Fe 3.56, Pt1 0.16, Pt2 0.28, Pt3 0.25 μB.", "The easy axis is c. Spins at right angles to it, along a, cost 0.66 meV per magnetic atom more, so K = 0.89 MJ/m³, to within about 0.19 from the k-points and how they are summed.", "In meV per magnetic atom, the energy along a less that along c is made of +0.43 from spin–orbit coupling in second variation with smearing, +0.28 from removing the smearing and −0.04 from the dipolar fields between the atoms (without a sample's shape). Half the change in each element's spin–orbit energy is Mg +0.00, Fe +0.10, Pt −0.16. That splits what two elements cause together equally between them, and would add up to the first part if second order were exact. Here the shares add up to −0.06, which is far from it, so they are at best a rough guide to which element causes the anisotropy.", "Orbital moments are means over a site's atoms, projected on orthogonalised (Löwdin) atomic orbitals, in second variation, and positive where parallel to the atom's spin.", "The dipolar part is summed over the spin density of the run without spin–orbit coupling. It leaves out each atom's field on itself, taking an atom to be all the points that lie nearest to it.", "In its projected form, r²SCAN sees the spin density only along the direction that is being tested, so a tilt of the spins away from that direction has no exchange field.", "By the DFT code's own check, second variation's spin–orbit part may be off even in sign, through terms of higher order in the coupling or too coarse a k-mesh.", "The finest k-mesh has 11,664 points. The directions' energies are summed on it by tetrahedra, which have no smearing but converge more slowly with the k-mesh. The density, the spin and orbital moments and the elements' shares have a Gaussian smearing of 0.1 eV. The PAW data and the cutoff, of 627 eV, are the defaults of the DFT code."]}, "run_times": {"this_property": ["r²SCAN single point (8 atoms, 432 k-points, spin-polarised): 31 s on 4 vCPUs (Intel Xeon).", "NumPy and SciPy, dipolar sum over the spin density: 5 s on 4 vCPUs (Intel Xeon).", "r²SCAN single point with force-theorem magnetic anisotropy, continued from the converged state, 2 runs (8 atoms, 432 k-points, spin-polarised): 4.1 min (3,456-point k-mesh for the non-self-consistent bands) and 7.8 min (11,664-point k-mesh for the non-self-consistent bands) on 4 vCPUs (Intel Xeon).", "Together these used 50 vCPU-minutes."]}}